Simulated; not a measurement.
{"formula": "Ba3SrSn2O6", "space_group": "P-3m1", "property": "Seebeck coefficient against doping and temperature", "of": {"carriers": "electrons"}, "method": {"name": "Boltzmann equation at a constant relaxation time, on HSE06's bands with spin–orbit coupling, as our own script fitted them to its levels and r²SCAN's", "program": "The DFT code and BoltzTraP2 26.3.1", "known_error": "In our only tests with gaps over 1 eV in r²SCAN, on three oxides and TiCoSb, whose gaps reach 2.2 eV, it fell short of all 14 measured coefficients, typically by a third."}, "notes": ["BoltzTraP2 interpolated the bands from 77 k-points that symmetry leaves distinct, and misses further points near the edges by about 1 meV.", "Each mass is that of one parabolic band with as many electrons and the same conductivity or Seebeck coefficient.", "The values without an axis are for grains of all orientations side by side.", "While one sign of carrier conducts, the coefficient depends on how the relaxation time changes with energy, and not on its length. The second set of values has scattering in proportion to the density of states, which in doped crystals missed measurements by more, nearly always falling short, and sometimes had the wrong sign.", "Doping only moves the Fermi level in the static crystal's bands, which is crude at 10²¹ per cm³. Phonon drag and polarons are left out, and whether the crystal can be so doped or so heated isn't calculated.", "The remaining notes are on the crystal's structure and ground state.", "The gap in r²SCAN is typically 20 to 30% too narrow, by our tests."], "values": {"net_doping_per_cm3": [1e+18, 1e+19, 1e+20, 1e+21], "seebeck_coefficient_microvolt_per_K": {"300 K": [-498, -303, -128, -55], "600 K": [-603, -406, -220, -104], "900 K": [-680, -482, -291, -140]}, "seebeck_coefficient_with_scattering_by_density_of_states_microvolt_per_K": {"300 K": [-442, -248, -82, 10], "600 K": [-530, -333, -145, -13], "900 K": [-589, -391, -198, -50]}, "seebeck_coefficient_by_axis_microvolt_per_K": {"a": {"300 K": [-500, -304, -130, -59], "600 K": [-608, -411, -226, -109], "900 K": [-686, -488, -298, -145]}, "c": {"300 K": [-489, -293, -116, -7], "600 K": [-570, -372, -181, -37], "900 K": [-624, -426, -232, -71]}}, "conductivity_over_relaxation_time_1e18_per_ohm_m_s": {"300 K": [0.046, 0.46, 4.3, 30], "600 K": [0.04, 0.4, 3.8, 28], "900 K": [0.034, 0.34, 3.2, 26]}, "conductivity_over_relaxation_time_by_axis_1e18_per_ohm_m_s": {"a": {"300 K": [0.059, 0.58, 5.6, 42], "600 K": [0.053, 0.52, 5.1, 40], "900 K": [0.045, 0.45, 4.4, 37]}, "c": {"300 K": [0.02, 0.2, 1.8, 6.3], "600 K": [0.015, 0.15, 1.3, 5.6], "900 K": [0.01, 0.1, 0.93, 4.8]}}, "fermi_level_above_the_conduction_band_bottom_eV": {"300 K": [-0.08, -0.02, 0.06, 0.26], "600 K": [-0.23, -0.11, 0.02, 0.23], "900 K": [-0.41, -0.23, -0.04, 0.2]}, "conductivity_mass_in_electron_masses": {"300 K": [0.62, 0.62, 0.65, 0.94], "600 K": [0.7, 0.71, 0.74, 0.99], "900 K": [0.84, 0.84, 0.87, 1.1]}, "seebeck_mass_in_electron_masses": {"300 K": [1.0, 1.0, 1.1, 1.9], "600 K": [1.2, 1.2, 1.2, 1.9], "900 K": [1.4, 1.4, 1.5, 1.8]}, "highest_power_factor_over_relaxation_time_1e10_W_per_m_K2_s": {"300 K": 9.2, "600 K": 31, "900 K": 51}, "doping_at_that_power_factor_per_cm3": {"300 K": 1e+21, "600 K": 1e+21, "900 K": 1e+21}, "seebeck_coefficient_at_that_power_factor_microvolt_per_K": {"300 K": -55, "600 K": -104, "900 K": -140}, "with_a_coefficient_of_at_least_100_microvolt_per_K": {"highest_power_factor_over_relaxation_time_1e10_W_per_m_K2_s": {"300 K": 7.2}, "doping_at_that_power_factor_per_cm3": {"300 K": 9e+19}, "seebeck_coefficient_at_that_power_factor_microvolt_per_K": {"300 K": -136}}, "gap_of_these_bands_eV": 2.7}, "structure": {"cell": {"a": 6.256, "c": 7.099}, "sites": [["Ba", "1a", 0, 0, 0], ["Ba", "2d", "1/3", "2/3", 0.3818], ["Sr", "1b", 0, 0, 0.5], ["Sn", "2d", "1/3", "2/3", 0.8617], ["O", "6i", 0.1772, 0.8228, 0.7043]], "relaxed_in": "r²SCAN", "starting_structure": "a calculated one from the Alexandria database"}, "ground_state": {"method": "r²SCAN", "program": "dft", "energy_above_hull_meV_per_atom": 14, "magnetic_order": "none"}, "notes_on_the_results": {"notes": ["The bands are r²SCAN's, corrected by a fit to HSE06's own levels at 38 k-points. Near the edges the fit misses a point that is left out of it by about 1 meV, on average.", "The bands have a gap of 2.70 eV, against a gap of 2.28 eV in r²SCAN with spin–orbit coupling.", "Within 0.3 eV of their bottom, the conduction bands have minima at K (2 valleys) and at A (one valley, 0.24 eV higher). Valleys with a barrier of under 15 meV between them count as one.", "The highest power factor is sought among the dopings of 10¹⁷ to 10²¹ per cm³ that give the coefficient the carriers' own sign, and leave the Fermi level within 0.5 eV of the gap. At 300, 600 and 900 K it is still rising at one of those limits. At 300 K its coefficient is under 100 μV/K in size, so the carriers' own conduction of heat would leave a poor thermoelectric."]}, "run_times": {"this_property": ["r²SCAN+SOC single point with band energies, 4 runs (12 atoms, 4×4×4 k-mesh): from 11 s (bands at 6 k-points) to 36 s (bands at 27 k-points) on 16 vCPUs (Intel Xeon), summing to 95 s.", "Gaussian-process model of a hybrid's correction to the bands, 3 runs: 1 to 2 s each on 4 vCPUs, summing to 4 s.", "HSE06+SOC single point with band energies, 2 runs (12 atoms, 18 k-points, light settings): 2.4 min (bands at 18 k-points) and 3.6 min (bands at 14 k-points) on 16 vCPUs (Intel Xeon).", "BoltzTraP2, band interpolation and Boltzmann transport (12 atoms, 4 bands, 77 irreducible k-points): 4 s on 4 vCPUs (AMD EPYC).", "BoltzTraP2, band interpolation and search for valleys (12 atoms, 4 bands, 77 irreducible k-points): 3 s on 4 vCPUs (AMD EPYC).", "Together these used 2.0 vCPU-hours."]}}